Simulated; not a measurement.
{"material": "amorphous Ga₃₉Sn₃₆Zn₂₅ oxide", "family": "amorphous oxide semiconductors", "design": {"base": "Ga", "second": "Zn", "second_percent": 25, "third": "Sn", "third_percent": 36, "fourth": null, "fourth_percent": 0}, "nominal_atomic_percent": {"Ga": 15.26, "O": 60.86, "Sn": 14.09, "Zn": 9.78}, "method": "One cell of this glass, which learned potentials quenched from the melt and DFT then relaxed. One cell's values scatter about the glass's. Springs kept the hot anions from pairing. So fast a quench leaves more disorder than a real glass has, and the composition may really crystallise or unmix. VASP then calculated the cells in r²SCAN+rVV10 at one k-point, without spin. A cell counts as relaxed if no force is over 0.15 eV/Å. A learned potential proposes how the ions follow a strain or a field, and directions in which it slides are pinned. That can leave one cell's modulus a fifth too high. The moduli are Voigt's averages, an upper bound. Neighbours are counted within 1.32 times the cation's usual distance to its three nearest anions, and their means are over the cations. The mean bond length averages each kind of bond's median. The formation energy is from the elements' crystals and molecules, whose runs had their own cutoff and k-meshes, with no correction. The electrons' responses are plain r²SCAN's. ε∞ is from our DFT code, by perturbation theory on a 3×3×3 mesh, with the cells as VASP had relaxed them. The ions' part of κ is VASP's, with Born charges from a finite field at one k-point. The spectrum is VASP's, of independent electrons on a 3×3×3 mesh, with the empty bands raised by HSE06's shift. Tauc's line is fitted where α is 30,000 to 200,000 per cm, and no gap is given where it ends well below the cells' lowest transitions. The index is at 633 nm, from our DFT code's ε∞, with that spectrum's dispersion.", "check_against_measurements": {"summary": "Against measurements on dense films and bulk glasses of oxides and oxynitrides, this method's mean error, and its root-mean-square error in a change, were: density 1% low and 5% (45 cases); Young's modulus 18% low and 21% (29 cases); index 1% high and 3% (34 cases); dielectric constant κ 3% low and 37% (76 cases); Tauc gap 13% low and 23% (31 cases, and 1 with no value). Over amorphous materials of all sorts, they were 1% high and 2% for 50 bond lengths, and 1% high and 13% for 53 coordination numbers. No formation energy or thermal conductivity was compared. Those cases had ε∞ from VASP's finite field at one k-point, so the index and κ with our DFT code's ε∞ haven't been compared with measurements.", "properties": {"density": {"bar": "met", "least_change_taken_as_resolved": "12%"}, "Young's modulus": {"bar": "missed, with an error in a change of 21% (23% among films), against a bar of 11% and 64% for predicting no change", "least_change_taken_as_resolved": "26%"}, "refractive index": {"bar": "missed, with an error in a change of 4.1% among films, against a bar of 3.5% and 19% for predicting no change", "least_change_taken_as_resolved": "7%"}, "dielectric constant κ": {"bar": "missed, with an error in a change of 37% (45% among films), against a bar of 15% and 90% for predicting no change", "least_change_taken_as_resolved": "57%"}, "mean bond length": {"bar": "missed, with an error in a change of 2.7% among films, against a bar of 2% and 22% for predicting no change", "least_change_taken_as_resolved": "4%"}, "mean coordination number": {"bar": "missed, with an error in a change of 13% (15% among films), against a bar of 10% and 69% for predicting no change", "least_change_taken_as_resolved": "17%"}}}, "atoms_in_the_cell": {"Ga": 16, "O": 61, "Sn": 14, "Zn": 9}, "density_g_per_cm3": 5.976, "youngs_modulus_gpa": 107.699, "mean_coordination": 5.128, "mean_bond_length_angstrom": 1.992, "formation_energy_ev_per_atom": -1.814, "static_dielectric_constant": 13.994, "refractive_index": 2.069, "bulk_modulus_gpa": 109.347, "shear_modulus_gpa": 40.311, "electronic_dielectric_constant": 4.092, "hse06_gap_between_levels_at_gamma_ev": 2.537, "failures": [], "structure_from_the_learned_potential": {"cubic_cell_side_angstrom": 10.668, "positions_angstrom": {"Ga": [[0.27, 7.74, 1.551], [4.768, 9.131, 10.151], [1.821, 10.421, 9.188], [6.687, 4.289, 3.965], [1.052, 2.845, 3.739], [1.042, 0.077, 1.745], [3.871, 1.908, 7.642], [9.099, 9.484, 3.478], [3.976, 3.337, 2.13], [1.853, 0.785, 5.949], [3.532, 8.149, 2.224], [7.114, 4.219, 1.06], [10.248, 4.347, 8.497], [1.992, 5.474, 2.483], [4.781, 6.044, 0.604], [6.039, 9.382, 4.365]], "O": [[3.453, 2.006, 5.857], [9.348, 5.934, 9.081], [2.035, 4.585, 4.196], [8.78, 9.009, 5.282], [8.312, 5.716, 5.056], [1.011, 7.342, 10.567], [0.134, 6.883, 4.88], [0.807, 9.768, 6.245], [1.138, 6.966, 7.847], [10.525, 2.511, 9.35], [3.579, 2.745, 9.423], [1.29, 4.579, 9.349], [3.132, 9.22, 9.444], [8.485, 0.96, 0.638], [6.135, 8.102, 5.741], [4.962, 3.383, 3.7], [7.195, 2.942, 2.52], [5.42, 5.36, 5.112], [10.602, 9.527, 0.969], [8.78, 8.253, 7.68], [8.934, 1.091, 6.274], [0.041, 9.733, 8.82], [2.659, 7.31, 5.491], [5.131, 3.424, 7.229], [3.639, 6.186, 2.127], [6.304, 10.659, 5.921], [6.092, 8.562, 8.852], [0.243, 5.741, 2.007], [4.333, 1.663, 1.45], [8.688, 8.128, 10.356], [2.816, 9.993, 1.959], [2.236, 0.909, 7.799], [5.685, 0.385, 3.507], [4.844, 7.962, 0.877], [7.593, 5.463, 2.617], [8.854, 3.622, 0.577], [4.075, 6.038, 9.575], [4.525, 8.493, 3.72], [0.363, 1.817, 2.158], [6.988, 6.069, 7.524], [1.756, 7.714, 2.768], [0.662, 2.003, 5.301], [6.631, 2.879, 10.034], [9.362, 7.673, 2.623], [5.219, 4.294, 1.068], [0.266, 9.906, 3.5], [6.769, 6.147, 0.242], [8.208, 0.22, 8.696], [2.731, 2.196, 3.278], [7.248, 9.01, 2.868], [8.437, 0.643, 3.32], [1.699, 0.899, 0.016], [2.771, 10.299, 4.767], [2.963, 4.847, 6.819], [5.092, 0.758, 8.477], [10.62, 4.49, 6.672], [5.844, 10.519, 0.187], [8.55, 3.443, 8.051], [9.933, 3.683, 3.645], [2.369, 3.937, 1.296], [7.474, 3.225, 5.307]], "Sn": [[9.071, 2.296, 2.228], [1.355, 5.845, 6.149], [7.889, 7.29, 6.077], [9.581, 5.756, 3.52], [10.4, 7.667, 9.08], [6.526, 10.216, 7.803], [9.647, 10.082, 6.928], [1.425, 8.661, 4.612], [3.989, 3.904, 5.369], [5.124, 1.672, 10.344], [8.525, 2.232, 9.66], [3.757, 0.533, 3.24], [7.492, 6.945, 9.226], [1.627, 2.891, 10.355]], "Zn": [[7.418, 1.313, 4.952], [2.217, 6.333, 9.426], [6.874, 0.11, 1.888], [7.492, 7.351, 1.814], [4.533, 7.06, 5.099], [7.004, 4.085, 7.035], [9.168, 10.026, 10.42], [9.629, 2.912, 5.946], [4.233, 4.635, 8.394]]}}, "structure_relaxed_by_dft": {"cubic_cell_side_angstrom": 10.646, "positions_angstrom": {"Ga": [[0.266, 7.723, 1.54], [4.766, 9.109, 10.137], [1.813, 10.382, 9.174], [6.678, 4.291, 3.95], [1.042, 2.851, 3.728], [1.047, 0.074, 1.738], [3.866, 1.888, 7.621], [9.087, 9.475, 3.468], [3.954, 3.332, 2.125], [1.844, 0.784, 5.931], [3.547, 8.122, 2.232], [7.1, 4.217, 1.038], [10.233, 4.338, 8.483], [1.977, 5.483, 2.484], [4.776, 6.025, 0.598], [6.034, 9.372, 4.366]], "O": [[3.448, 1.998, 5.828], [9.324, 5.92, 9.069], [2.015, 4.587, 4.201], [8.759, 8.993, 5.277], [8.294, 5.698, 5.047], [1.02, 7.333, 10.535], [0.12, 6.874, 4.871], [0.798, 9.742, 6.231], [1.121, 6.955, 7.817], [10.514, 2.477, 9.323], [3.566, 2.74, 9.405], [1.298, 4.575, 9.334], [3.122, 9.162, 9.429], [8.463, 0.963, 0.637], [6.127, 8.115, 5.787], [4.95, 3.391, 3.692], [7.176, 2.933, 2.497], [5.432, 5.362, 5.115], [10.561, 9.51, 0.966], [8.755, 8.232, 7.674], [8.908, 1.092, 6.272], [0.032, 9.713, 8.805], [2.654, 7.293, 5.485], [5.126, 3.404, 7.215], [3.646, 6.162, 2.126], [6.263, 0.023, 5.904], [6.088, 8.533, 8.846], [0.223, 5.725, 1.98], [4.317, 1.652, 1.444], [8.649, 8.097, 10.364], [2.826, 9.955, 1.951], [2.226, 0.896, 7.784], [5.685, 0.405, 3.498], [4.879, 7.942, 0.893], [7.57, 5.465, 2.608], [8.854, 3.621, 0.559], [4.09, 6.048, 9.539], [4.526, 8.469, 3.737], [0.368, 1.827, 2.133], [6.973, 6.049, 7.504], [1.753, 7.68, 2.764], [0.643, 2.0, 5.29], [6.623, 2.87, 9.999], [9.341, 7.667, 2.627], [5.194, 4.261, 1.038], [0.284, 9.897, 3.488], [6.76, 6.103, 0.23], [8.169, 0.214, 8.677], [2.719, 2.191, 3.27], [7.231, 8.998, 2.864], [8.437, 0.653, 3.316], [1.721, 0.889, 0.023], [2.771, 10.271, 4.754], [2.959, 4.831, 6.815], [5.076, 0.729, 8.464], [10.601, 4.482, 6.653], [5.836, 10.501, 0.2], [8.535, 3.44, 8.031], [9.904, 3.687, 3.633], [2.343, 3.933, 1.303], [7.469, 3.222, 5.293]], "Sn": [[9.055, 2.301, 2.211], [1.354, 5.825, 6.123], [7.877, 7.268, 6.068], [9.55, 5.753, 3.503], [10.374, 7.652, 9.064], [6.501, 10.168, 7.765], [9.622, 10.063, 6.924], [1.426, 8.64, 4.607], [4.002, 3.898, 5.373], [5.116, 1.671, 10.323], [8.512, 2.221, 9.628], [3.757, 0.533, 3.23], [7.473, 6.918, 9.205], [1.617, 2.884, 10.344]], "Zn": [[7.399, 1.322, 4.932], [2.235, 6.346, 9.382], [6.867, 0.133, 1.887], [7.482, 7.36, 1.775], [4.533, 7.055, 5.137], [6.991, 4.081, 7.02], [9.11, 9.995, 10.404], [9.591, 2.919, 5.927], [4.195, 4.598, 8.4]]}}, "run_times": ["r²SCAN response to a field in our DFT code, 4 runs (97 to 102 atoms): 25 to 33 s each on one H100."]}